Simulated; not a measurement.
{"formula": "Ag2BeSiS4", "space_group": "I-4", "property": "surface energy and band edges", "of": {"face": "(1 0 1)", "terminations": ["S, with Be at 0.30 Å beneath it as cut", "Ag, with S at 0.60 Å, Ag at 1.21 Å, S at 2.14 Å and Si at 2.43 Å beneath it as cut"]}, "method": {"name": "r²SCAN on a slab", "program": "dft"}, "notes": ["The cut breaks 9.5 Ag–S (2.55 to 2.57 Å) and 3.2 Be–S (2.12 Å) bonds per nm², for the two new faces together.", "The slab's two sides differ, so its energy and stress are their means, and any pair of numbers is in the order of the terminations.", "The slab is bare and stoichiometric. A learned potential (PET-OMat) chose its cut.", "The remaining notes are on the crystal's structure and ground state.", "r²SCAN puts Cu's and Ag's filled d levels too high, so such a compound's gap is typically 0.6 to 1.1 eV too narrow, and can close."], "caution": "Some of these results are doubtful; see the notes after them.", "values": {"mean_surface_energy_J_per_m2": null, "ionisation_energy_eV": null, "electron_affinity_eV": null}, "structure": {"cell": {"a": 5.63, "c": 9.646}, "sites": [["Ag", "2a", 0, 0, 0], ["Ag", "2c", 0, 0.5, 0.25], ["Be", "2b", 0, 0, 0.5], ["Si", "2d", 0, 0.5, 0.75], ["S", "8g", 0.1858, 0.25, 0.6232]], "relaxed_in": "r²SCAN", "starting_structure": "a calculated one from the Alexandria database", "slab": {"atoms": 40, "thickness_A": 24.3, "surface_cell": {"a": 5.63, "b": 6.25, "gamma": 116.8}}}, "ground_state": {"method": "r²SCAN", "program": "dft", "energy_above_hull_meV_per_atom": 0, "magnetic_order": "none"}, "notes_on_the_results": {"notes": ["As cut, the slab has an electric field inside, from a polar cut or from charge that passes between its sides, and it wasn't relaxed. Another termination of this face needn't have one. Such a field tilts a slab's levels, and makes its energy depend on its thickness. So its figures are unreliable, and none is given as a value."], "on_the_method": {"known_error": "None applies, since it gives no value."}}, "run_times": {"this_property": ["The learned potential PET-OMat, first guess at the structure, which DFT may not use (8 atoms): 10 s on 4 vCPUs (AMD EPYC).", "The learned potential PET-OMat, screening and relaxations of candidate slabs, 4 runs (at most 128 atoms): from 72 s (1 face) to 6.7 min (14 faces) on 16 vCPUs (AMD EPYC), summing to 11 min.", "r²SCAN single point, 20 runs: from 15 s (48 atoms, 6 k-points, cell with vacuum) to 5.9 min (80 atoms, 54 k-points, cell with vacuum) on 16 vCPUs (AMD EPYC), summing to 26 min.", "r²SCAN single point, 8 runs: from 8 s (8 atoms, 112 k-points) to 82 s (48 atoms, 4 k-points, cell with vacuum) on 4 vCPUs, summing to 3.5 min.", "r²SCAN relaxation in a fixed cell, 6 runs (cell with vacuum): from 28 s (32 atoms, 9 k-points, 5 steps) to 95 s (48 atoms, 9 k-points, 15 steps) on 16 vCPUs (AMD EPYC), summing to 6.0 min.", "r²SCAN single point with band energies, 3 runs (cell with vacuum): from 52 s (48 atoms, 12 k-points, bands at 20 k-points) to 2.6 min (80 atoms, 8 k-points, bands at 22 k-points) on 16 vCPUs (AMD EPYC), summing to 5.5 min.", "r²SCAN single point with band energies (8 atoms, 4×4×4 k-mesh, bands at 1 k-point): 11 s on 4 vCPUs (Intel Xeon).", "HSE06 single point with band energies (8 atoms, 4×4×4 k-mesh, bands at 1 k-point): 16 s on 16 vCPUs (Intel Xeon).", "HSE06 single point, 3 runs (cell with vacuum): from 2.8 min (32 atoms, 4 k-points) to 16 min (48 atoms, 6 k-points) on 16 vCPUs (AMD EPYC), summing to 33 min.", "Together these used 22 vCPU-hours.", "These runs were for 6 cuts of its faces together."]}}